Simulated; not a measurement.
{"formula": "LaYPdPt", "space_group": "Amm2", "property": "plasma frequency and Fermi velocity", "method": {"name": "r²SCAN", "program": "The DFT code and BoltzTraP2 26.3.1", "known_error": "In our tests on 28 metals, its plasma frequencies missed the measured ones by 13% in the median and were mostly too high, most of all in the magnets Fe and FeSn, at 1.7 and 2.6 times the measured."}, "notes": ["BoltzTraP2 interpolated the bands from 369 irreducible k-points. The sums over the Fermi surface are at 300 K, without spin–orbit coupling. The plasma frequency is Drude's, unscreened. All electrons are taken to have one mean free path λ, which isn't calculated. Correlations that make electrons heavier are left out."], "values": {"plasma_frequency_eV": 4.43, "rms_fermi_velocity_1e5_m_per_s": 5.34, "resistivity_times_mean_free_path_1e-16_ohm_m2": 13.9, "lowest_plasma_frequency_eV": 3.5, "highest_plasma_frequency_eV": 5.04, "resistivity_times_mean_free_path_along_best_axis_1e-16_ohm_m2": 11.1, "resistivity_times_mean_free_path_along_worst_axis_1e-16_ohm_m2": 20.5}, "structure": {"cell": {"a": 4.568, "b": 3.842, "c": 10.829}, "sites": [["La", "2a", 0, 0, 0], ["Y", "2b", 0.5, 0, 0.2724], ["Pd", "2b", 0.5, 0, 0.5529], ["Pt", "2a", 0, 0, 0.7273]], "relaxed_in": "r²SCAN", "starting_structure": "a calculated one from the Alexandria database"}, "ground_state": {"method": "r²SCAN", "program": "dft", "energy_above_hull_meV_per_atom": 20, "magnetic_order": "none"}, "notes_on_the_results": {"notes": ["The plasma frequency is 5.04 eV along a, 4.60 along b and 3.50 along c, with a root mean square of 4.43. On their own k-mesh, these sums have 0.63 states per eV and atom at the Fermi level.", "The resistivity times λ is 11.1 × 10⁻¹⁶ Ω m² along a, 12.9 along b and 20.5 along c, with a harmonic mean of 13.9."]}, "run_times": {"this_property": ["r²SCAN single point with band energies, 3 runs (4 atoms, 480 k-points): from 23 s (bands at 369 k-points) to 52 s (bands at 320 k-points) on 4 vCPUs (AMD EPYC), summing to 1.8 min.", "BoltzTraP2, band interpolation and Boltzmann transport, 2 runs (4 atoms, 3 bands): 5 s (136 irreducible k-points) and 5 s (369 irreducible k-points) on 4 vCPUs (AMD EPYC).", "Together these used 7.8 vCPU-minutes."]}}